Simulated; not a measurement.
{"material": "amorphous Al₂Hf₂O₇ on GaN", "family": "amorphous insulators on GaN and silicon carbide", "design": {"channel": "GaN", "host": "Hf", "guest": "Al", "share": 0.5, "nitrogen": 0}, "what": "one cell of amorphous Al₂Hf₂O₇", "formula": "Al20Hf20O70", "method": "Quenched from the melt with the learned potential PET-MAD, which also gave the vibrations, and relaxed with its cell in r²SCAN (our DFT code). The gap with vibrations is from one snapshot, so its difference from the gap at rest is noisy. A gap is at Γ. It passes over one filled level for every 20 anions, and up to as many empty ones that are spread over fewer than ten atoms. The optical permittivity is from r²SCAN in VASP.", "check_against_measurements": {"summary": "Barriers for holes were compared with 18 photoemission values from three groups, mostly of simple oxides on GaN. A change of insulator within one group's values was 0.63 eV off, against 1.03 eV for predicting no change, but among the metal oxides alone it was hardly better than predicting no change. Barriers for electrons failed the same check (1.6 eV off, no better than no change), and oxynitrides, the interface's own dipole and the other properties are unchecked.", "properties": {"barrier for holes": {"bar": "missed, with an error in a change of 0.63 eV, where 0.5 was allowed and predicting no change gives 1.03", "least_change_taken_as_resolved": "0.65 eV"}}, "failed": {"barrier for electrons": "an error in a change of 1.63 eV, against a bar of 0.50 and 1.60 for predicting no change"}}, "known_limit": "Against 12 measured cases on GaN and SiC, ten of this method's conduction edges were within about 0.8 eV, as often high as low. MgO's was about 3 eV too low, and that of an oxide of Al and Ti 1.5 eV too high. So a change in the barrier for electrons between insulators was no better than predicting none.", "caveats": ["By our own rule, a cell is partly crystallised if its cations' strongest Bragg peak is over half a perfect crystal's. Glassy ones have 0.15 to 0.4 of it, and some lie between.", "The hybrid's gaps of these glasses can miss those of real films by about 2 eV either way. Silica's is 9.9 eV against a measured 8.9 (Afanas'ev and Stesmans, 2000), and MgO's barriers on GaN are 2.3 eV for holes and 0.1 for electrons, against a measured 1.2 and 2.8 (Supardan and colleagues, 2019)."], "quench_ps": 14.7, "partly_crystallised": false, "density_g_cm3": 6.527, "optical_permittivity_zz": 3.569, "gap_ev": {"r2scan": 4.743, "hse06": 5.82, "dielectric_dependent_pbe0": 6.867, "dielectric_dependent_pbe0_with_vibrations": 6.683}, "cations": {"Al": {"anions_around": 4.35, "median_bond_angstrom": 1.793}, "Hf": {"anions_around": 6.65, "median_bond_angstrom": 2.139}}, "largest_force_left_ev_angstrom": 0.046, "structure_from_learned_potential": {"lattice_angstrom": [[10.991, 0.0, 0.0], [0.0, 10.991, 0.0], [0.0, 0.0, 10.991]], "sites_fractional": [["Al", 0.1361, 0.9908, 0.7273], ["O", 0.4941, 0.3355, 0.2952], ["O", 0.287, 0.9696, 0.6879], ["Hf", 0.5353, 0.3613, 0.4867], ["O", 0.6627, 0.0729, 0.968], ["Hf", 0.7334, 0.8661, 0.3512], ["O", 0.0309, 0.0569, 0.626], ["O", 0.261, 0.7887, 0.5281], ["Hf", 0.2431, 0.7274, 0.7659], ["O", 0.7484, 0.6722, 0.0808], ["O", 0.2175, 0.6919, 0.1315], ["O", 0.0999, 0.6624, 0.3728], ["O", 0.3886, 0.2278, 0.4789], ["Hf", 0.0026, 0.499, 0.6686], ["O", 0.0491, 0.3471, 0.5708], ["Al", 0.6204, 0.0168, 0.1049], ["O", 0.8687, 0.2229, 0.3586], ["Hf", 0.5531, 0.3719, 0.8555], ["O", 0.4819, 0.7143, 0.1517], ["O", 0.4468, 0.0133, 0.5164], ["Hf", 0.1312, 0.5354, 0.2377], ["O", 0.6469, 0.2325, 0.763], ["O", 0.6827, 0.4658, 0.7671], ["Hf", 0.7399, 0.6136, 0.8694], ["O", 0.3769, 0.6299, 0.6753], ["Al", 0.7872, 0.1655, 0.475], ["O", 0.8058, 0.001, 0.4655], ["Al", 0.6136, 0.0861, 0.8218], ["O", 0.0165, 0.7512, 0.9664], ["Hf", 0.381, 0.118, 0.6559], ["O", 0.087, 0.8376, 0.7449], ["O", 0.8911, 0.8759, 0.263], ["Hf", 0.2215, 0.4156, 0.9409], ["Al", 0.1097, 0.7314, 0.5166], ["Hf", 0.2012, 0.2926, 0.4859], ["O", 0.2362, 0.2444, 0.9874], ["Al", 0.0212, 0.5892, 0.9452], ["Al", 0.3639, 0.4681, 0.6855], ["O", 0.9347, 0.6255, 0.7974], ["O", 0.4359, 0.7764, 0.3799], ["O", 0.4621, 0.9736, 0.1031], ["O", 0.8892, 0.5742, 0.5546], ["Al", 0.9454, 0.2816, 0.2408], ["O", 0.208, 0.3705, 0.3049], ["O", 0.9745, 0.4451, 0.2756], ["Hf", 0.6352, 0.3124, 0.1396], ["Al", 0.3584, 0.8966, 0.4587], ["O", 0.0933, 0.4883, 0.0571], ["O", 0.6462, 0.4936, 0.1878], ["O", 0.9678, 0.6778, 0.1851], ["Al", 0.701, 0.8472, 0.6688], ["Al", 0.93, 0.9546, 0.5589], ["O", 0.1539, 0.1374, 0.4073], ["Al", 0.3473, 0.3457, 0.222], ["O", 0.6244, 0.194, 0.4574], ["O", 0.3736, 0.4401, 0.8433], ["Al", 0.7536, 0.33, 0.6836], ["O", 0.0493, 0.1785, 0.1633], ["O", 0.4852, 0.2836, 0.0298], ["O", 0.537, 0.5517, 0.4753], ["O", 0.3056, 0.4545, 0.5341], ["Hf", 0.864, 0.8322, 0.0752], ["Hf", 0.8318, 0.5486, 0.2048], ["O", 0.955, 0.2283, 0.9303], ["O", 0.48, 0.3575, 0.6652], ["O", 0.8024, 0.7977, 0.8963], ["O", 0.6177, 0.1446, 0.2072], ["O", 0.102, 0.0913, 0.843], ["Hf", 0.1814, 0.0693, 0.2482], ["Al", 0.8574, 0.3484, 0.9673], ["O", 0.3426, 0.1797, 0.2083], ["O", 0.9875, 0.9647, 0.0295], ["O", 0.2273, 0.2119, 0.6558], ["O", 0.1743, 0.5991, 0.8696], ["O", 0.7055, 0.8919, 0.1466], ["Hf", 0.7172, 0.6069, 0.5276], ["O", 0.2777, 0.8246, 0.9128], ["Al", 0.0199, 0.7926, 0.3065], ["Al", 0.4575, 0.8673, 0.2365], ["O", 0.8625, 0.8713, 0.6791], ["Al", 0.9384, 0.7926, 0.803], ["O", 0.127, 0.8923, 0.2348], ["Al", 0.3534, 0.6197, 0.1629], ["O", 0.8891, 0.3734, 0.765], ["O", 0.6969, 0.3385, 0.9677], ["O", 0.6175, 0.967, 0.7214], ["O", 0.2142, 0.0286, 0.0564], ["Hf", 0.1581, 0.8471, 0.0451], ["O", 0.8307, 0.3349, 0.1381], ["O", 0.6825, 0.7957, 0.5133], ["Hf", 0.3728, 0.6289, 0.4739], ["O", 0.5741, 0.9506, 0.3189], ["O", 0.5776, 0.5631, 0.9492], ["O", 0.445, 0.1244, 0.8355], ["O", 0.3413, 0.9718, 0.3136], ["Hf", 0.3736, 0.1282, 0.0128], ["O", 0.6899, 0.6883, 0.7062], ["O", 0.317, 0.5744, 0.3116], ["Al", 0.0564, 0.1172, 0.0008], ["O", 0.1294, 0.6267, 0.632], ["O", 0.8758, 0.5116, 0.9823], ["Al", 0.5997, 0.6191, 0.0965], ["O", 0.7053, 0.4058, 0.5415], ["O", 0.7631, 0.6569, 0.3436], ["O", 0.1137, 0.384, 0.7966], ["Hf", 0.0151, 0.2262, 0.7315], ["O", 0.0102, 0.8457, 0.4706], ["O", 0.3331, 0.4671, 0.1099], ["Hf", 0.4861, 0.1191, 0.3506], ["O", 0.8419, 0.2035, 0.6228]]}, "structure_after_r2scan": {"lattice_angstrom": [[11.283, 0.012, -0.006], [0.012, 10.79, 0.013], [-0.006, 0.013, 10.928]], "sites_fractional": [["Al", 0.1373, 0.9956, 0.7243], ["O", 0.4933, 0.3374, 0.2985], ["O", 0.2844, 0.9529, 0.6969], ["Hf", 0.5388, 0.3597, 0.4895], ["O", 0.6688, 0.0754, 0.9667], ["Hf", 0.7333, 0.8666, 0.3492], ["O", 0.0311, 0.0603, 0.624], ["O", 0.2571, 0.7865, 0.5147], ["Hf", 0.2409, 0.7367, 0.7647], ["O", 0.7448, 0.6729, 0.0757], ["O", 0.2175, 0.6904, 0.1379], ["O", 0.0935, 0.6595, 0.3666], ["O", 0.3969, 0.2258, 0.4862], ["Hf", 0.003, 0.4995, 0.6685], ["O", 0.0549, 0.3401, 0.5774], ["Al", 0.6217, 0.0171, 0.102], ["O", 0.8704, 0.2216, 0.3622], ["Hf", 0.5535, 0.3854, 0.8536], ["O", 0.479, 0.7112, 0.147], ["O", 0.4393, 0.0016, 0.5113], ["Hf", 0.1319, 0.5283, 0.2391], ["O", 0.6412, 0.2374, 0.7617], ["O", 0.6878, 0.473, 0.7626], ["Hf", 0.7446, 0.618, 0.8713], ["O", 0.3725, 0.6373, 0.6741], ["Al", 0.7843, 0.1664, 0.4765], ["O", 0.8058, 0.0004, 0.4684], ["Al", 0.6124, 0.0892, 0.8229], ["O", 0.017, 0.7523, 0.9669], ["Hf", 0.3856, 0.098, 0.6595], ["O", 0.0842, 0.8412, 0.7461], ["O", 0.8888, 0.8835, 0.2657], ["Hf", 0.2202, 0.4177, 0.9392], ["Al", 0.1109, 0.7291, 0.5099], ["Hf", 0.2079, 0.2855, 0.4979], ["O", 0.2376, 0.2433, 0.9841], ["Al", 0.0227, 0.5888, 0.9441], ["Al", 0.3632, 0.4736, 0.6881], ["O", 0.9346, 0.6259, 0.7974], ["O", 0.4344, 0.7713, 0.3721], ["O", 0.468, 0.9745, 0.0972], ["O", 0.8847, 0.568, 0.5575], ["Al", 0.941, 0.2795, 0.2401], ["O", 0.2068, 0.364, 0.3111], ["O", 0.9734, 0.4443, 0.2698], ["Hf", 0.635, 0.3128, 0.1333], ["Al", 0.3519, 0.8918, 0.4429], ["O", 0.0955, 0.4893, 0.0577], ["O", 0.6472, 0.4942, 0.1865], ["O", 0.9584, 0.6856, 0.1817], ["Al", 0.7046, 0.8545, 0.6654], ["Al", 0.931, 0.956, 0.5579], ["O", 0.1721, 0.126, 0.4153], ["Al", 0.3474, 0.3508, 0.2325], ["O", 0.625, 0.1886, 0.4562], ["O", 0.3706, 0.4433, 0.8453], ["Al", 0.7522, 0.3321, 0.6866], ["O", 0.0507, 0.1812, 0.1661], ["O", 0.4907, 0.2847, 0.021], ["O", 0.5389, 0.5535, 0.4778], ["O", 0.3026, 0.4536, 0.5393], ["Hf", 0.866, 0.836, 0.0766], ["Hf", 0.8311, 0.5491, 0.2005], ["O", 0.9505, 0.2246, 0.9342], ["O", 0.4858, 0.3758, 0.6671], ["O", 0.8082, 0.8031, 0.8969], ["O", 0.6156, 0.1452, 0.2062], ["O", 0.0987, 0.0918, 0.8438], ["Hf", 0.1839, 0.0727, 0.2478], ["Al", 0.8552, 0.349, 0.9637], ["O", 0.3455, 0.1837, 0.2076], ["O", 0.9901, 0.9668, 0.0332], ["O", 0.2408, 0.1985, 0.6614], ["O", 0.1701, 0.5999, 0.8648], ["O", 0.7078, 0.8928, 0.1467], ["Hf", 0.7165, 0.6061, 0.5323], ["O", 0.2745, 0.8205, 0.9191], ["Al", 0.014, 0.7962, 0.3059], ["Al", 0.4603, 0.8655, 0.2293], ["O", 0.8625, 0.876, 0.6796], ["Al", 0.94, 0.7963, 0.8032], ["O", 0.1228, 0.8953, 0.2381], ["Al", 0.3517, 0.6182, 0.1653], ["O", 0.885, 0.3737, 0.7713], ["O", 0.6984, 0.3473, 0.9634], ["O", 0.6155, 0.9724, 0.7164], ["O", 0.2162, 0.0277, 0.0579], ["Hf", 0.1552, 0.8454, 0.0487], ["O", 0.826, 0.3304, 0.1379], ["O", 0.6833, 0.7968, 0.5129], ["Hf", 0.3766, 0.6273, 0.474], ["O", 0.5731, 0.9468, 0.3167], ["O", 0.5784, 0.5675, 0.9446], ["O", 0.4471, 0.1138, 0.8379], ["O", 0.3429, 0.968, 0.299], ["Hf", 0.3737, 0.1302, 0.0133], ["O", 0.6949, 0.6953, 0.7086], ["O", 0.3185, 0.5643, 0.3138], ["Al", 0.0568, 0.1182, 0.0026], ["O", 0.1261, 0.6269, 0.6293], ["O", 0.8804, 0.5132, 0.9873], ["Al", 0.5994, 0.6203, 0.0941], ["O", 0.7059, 0.4016, 0.5398], ["O", 0.7632, 0.6577, 0.3432], ["O", 0.1058, 0.3799, 0.8025], ["Hf", 0.0044, 0.2244, 0.7375], ["O", 0.0091, 0.8442, 0.4711], ["O", 0.3307, 0.4636, 0.1103], ["Hf", 0.4874, 0.118, 0.35], ["O", 0.8378, 0.2025, 0.6267]]}, "run_times": ["r²SCAN and HSE06 on the channel's crystal in our DFT code (4 atoms): 11 s on 16 vCPUs (Intel Xeon).", "melt, quench and vibrations of the glass with PET-MAD, 6 runs (110 atoms): 1,183 to 3,055 s each on 4 vCPUs (AMD EPYC, Intel Xeon).", "r²SCAN relaxation of the glass in our DFT code, 6 runs (110 atoms): 103 to 421 s each on 16 vCPUs (AMD EPYC, Intel Xeon).", "levels of the glass in our DFT code, once with HSE06 and twice with dielectric-dependent PBE0, 6 runs (110 atoms): 289 to 497 s each on 16 vCPUs (AMD EPYC).", "melt and quench of the insulator on the channel with PET-MAD, 10 runs (287 atoms): 749 to 2,307 s each on 16 vCPUs (AMD EPYC, Intel Xeon).", "r²SCAN relaxation of the stack in our DFT code, 10 runs (377 atoms): 410 to 819 s each on 16 vCPUs (AMD EPYC, Intel Xeon)."]}